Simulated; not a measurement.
{"formula": "CrHf3Se8", "space_group": "R-3m", "property": "Bader charges", "method": {"name": "r²SCAN+rVV10, with Bader's analysis of the density", "program": "our DFT code", "known_error": "In our tests on over 100 crystals, our DFT code's and VASP's mean charges of an element differed by 0.01 e in the median, and by about 0.3 e at most, in perchlorates, where our DFT code's match a calculation with all the electrons."}, "notes": ["Sites are numbered by element in the order of the structure's list, and are given only where an element's atoms differ by 0.05 e or more.", "A Bader charge is not an oxidation state: in a salt it's usually smaller, and in an alloy it also counts how the atoms share the space.", "Our own script averages the atoms' charges, and gives any maximum of the density on a bond between two like atoms of a non-metal or metalloid to those atoms.", "Electrons between the atoms, as in an electride, count as an atom's unless the density has a maximum there.", "The values leave out spin–orbit coupling.", "The remaining notes are on the crystal's structure and ground state.", "Without a U, r²SCAN+rVV10 can turn an insulating sulfide or selenide with moments into a metal, as r²SCAN did GaV₄S₈ in our tests, though most such metals had no gap in HSE06 either.", "r²SCAN+rVV10 can give a metal moments that are too large, or that the real one lacks, and can choose the wrong order."], "caution": "The crystal's structure or ground state is in some doubt; see the notes after the results.", "values": {"mean_charges_e": {"Cr": 1.25, "Hf": 2.06, "Se": -0.93}, "charges_of_unlike_sites_e": {"Se1": -0.97, "Se2": -0.91}, "mean_basin_volumes_Å3": {"Cr": 10.7, "Hf": 12.9, "Se": 30.7}}, "structure": {"cell": {"a": 7.361, "c": 18.88}, "sites": [["Cr", "3a", 0, 0, 0], ["Hf", "9e", 0.5, 0, 0], ["Se", "6c", 0, 0, 0.2487], ["Se", "18h", 0.1612, 0.8388, 0.0815]], "relaxed_in": "r²SCAN+rVV10", "starting_structure": "a calculated one from the Alexandria database"}, "ground_state": {"method": "r²SCAN+rVV10", "program": "our DFT code", "energy_above_hull_meV_per_atom": 50, "magnetic_order": "antiferromagnetic", "kind_of_order_is_decided_in_this_method": false}, "notes_on_the_results": {"notes": ["The remaining notes are on the crystal's structure and ground state.", "The crystal's relaxation began in space group C2/m with 12 atoms in the primitive cell, and ended within 0.03 Å of the higher symmetry of space group R-3m.", "The magnetic order is undecided, since the lowest states are too close to rank with confidence.", "The ground state's Fermi level lies about 0.5 eV below a gap of about 0.7 eV, with 2 holes between them for every 24 atoms."]}, "run_times": {"this_property": ["Our DFT code, r²SCAN+rVV10 single point with Bader charges (24 atoms, 200 k-points, spin-polarised): 2.3 min on 16 vCPUs (AMD EPYC)."]}}